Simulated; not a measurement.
{"formula": "Sc3ZrO6", "space_group": "P2_1/m", "property": "surface energy and work function", "of": {"face": "(1 0 0)", "terminations": ["Sc, with O at 0.14 Å beneath it as cut", "O, with O at 0.30 Å and Zr at 0.54 Å beneath it as cut"]}, "method": {"name": "r²SCAN on a slab", "program": "dft", "known_error": "In our r²SCAN tests, work functions were 0.2 eV too low on average and up to 0.7 (37 faces of 16 crystals), and five elements' mean surface energies within 21% of measurement; compounds' are untested."}, "notes": ["The surface stress is rough: in our test on one face of a metal, it went from 0.8 to 1.9 N/m with the mesh and the thickness.", "The cut breaks 18.4 Sc–O (2.13 to 2.31 Å) and 11.0 Zr–O (2.22 to 2.34 Å) bonds per nm², for the two new faces together.", "The slab's two sides differ, so its energy and stress are their means, and any pair of numbers is in the order of the terminations.", "The slab is bare and stoichiometric. A learned potential (PET-OMat) chose its cut and starting positions, from which r²SCAN relaxed it, with its middle held. A reconstruction may have been missed, and no other thickness was tried."], "caution": "Some of these results are doubtful; see the notes after them.", "values": {"mean_surface_energy_J_per_m2": 1.54, "work_function_eV": [3.83, 3.55], "mean_tensile_surface_stress_averaged_over_directions_N_per_m": -0.8, "outer_atoms_move_out_from_slab_middle_A": [{"Sc": -0.15}, {"O": -0.21}]}, "structure": {"cell": {"a": 8.507, "b": 3.117, "c": 8.731, "beta": 107.01}, "sites": [["Sc", "2e", 0.0669, 0.25, 0.169], ["Sc", "2e", 0.3308, 0.25, 0.9165], ["Sc", "2e", 0.8217, 0.25, 0.4909], ["Zr", "2e", 0.451, 0.25, 0.3085], ["O", "2e", 0.0319, 0.25, 0.3929], ["O", "2e", 0.097, 0.25, 0.9338], ["O", "2e", 0.3848, 0.25, 0.5347], ["O", "2e", 0.5789, 0.25, 0.9077], ["O", "2e", 0.6867, 0.25, 0.2468], ["O", "2e", 0.762, 0.25, 0.7239]], "relaxed_in": "r²SCAN", "starting_structure": "a calculated one from the Alexandria database", "slab": {"atoms": 40, "thickness_A": 16.3, "surface_cell": {"a": 3.12, "b": 8.73, "gamma": 90.0}}}, "ground_state": {"method": "r²SCAN", "program": "dft", "energy_above_hull_meV_per_atom": 70, "magnetic_order": "none"}, "notes_on_the_results": {"notes": ["Relaxing moves O atoms by up to 1.2 Å, so the values are of a face that has rearranged, and may no longer end as it was cut."]}, "run_times": {"this_property": ["The learned potential PET-OMat, first guess at the structure, which DFT may not use (20 atoms): 13 s on 4 vCPUs (Intel Xeon).", "The learned potential PET-OMat, screening and relaxations of candidate slabs, 4 runs: from 75 s (at most 112 atoms, 1 face) to 6.4 min (at most 112 atoms, 13 faces) on 16 vCPUs, summing to 11 min.", "r²SCAN relaxation in a fixed cell, 2 runs (cell with vacuum): 59 s (40 atoms, 60 k-points, 7 steps) and 6.9 min (80 atoms, 24 k-points, 9 steps) on 16 vCPUs.", "r²SCAN single point, 3 runs: from 20 s (20 atoms, 1,242 k-points) to 2.9 min (40 atoms, 126 k-points, cell with vacuum) on 16 vCPUs, summing to 4.4 min.", "r²SCAN single point (20 atoms, 1,008 k-points): 2.2 min on 4 vCPUs (Intel Xeon 6975P-C).", "r²SCAN relaxation in a fixed cell (40 atoms, 60 k-points, cell with vacuum, 7 steps): 38 s on 16 vCPUs (AMD EPYC).", "r²SCAN single point, 2 runs: 28 s (20 atoms, 1,008 k-points) and 34 s (40 atoms, 126 k-points, cell with vacuum) on 16 vCPUs (AMD EPYC).", "Together these used 6.8 vCPU-hours.", "These runs were for 3 cuts of its faces together."]}}